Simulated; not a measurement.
{"reaction": "WO(OiPr)4 → WO(OiPr)3 + OiPr", "what": "Loss of OiPr from tetraisopropoxooxotungsten as a radical, in the gas", "ligands": {"OiPr": "isopropoxo"}, "about": "Each species is calculated as one uncharged molecule in vacuum, in its lowest form found, whatever its form in a real solid, liquid or vapour. Molecules are chosen to fill series, and some have never been made.", "series": ["Loss of X from W(O)X4 as a radical, in the gas"], "method": {"program": "The DFT code, in Gaussian basis sets, with all electrons and scalar relativity (X2C).", "structures": "Shapes, conformers and spins were searched with the learned potential OrbMol-v2. The lowest few of each spin were then relaxed in PBE0-D3(BJ), which also gave the harmonic vibrations. That used x2c-TZVPPall on C and H, and the energies' basis on other atoms.", "energies": "Single points on those structures, each with a search for lower electronic states, in x2c-TZVPPall (quadruple zeta from K on) with added diffuse functions, and with no counterpoise correction. Open shells are unrestricted, and so is a singlet where that lowers it. Each species has the spin that is lowest in ωB97M-V, which is the main method. ωB97M(2) is a double hybrid. Its second-order term can fail badly for a partly filled d shell, above all in the first row.", "thermal_terms": "An ideal gas at 1 bar, of rigid rotors with PBE0-D3(BJ)'s unscaled harmonic vibrations. The entropy of modes under about 100 cm⁻¹ is damped by Grimme's formula. Only one conformer counts, so entropies and free energies of floppy molecules are rough. All the methods share these terms, and the spin–orbit shift.", "charges_and_bond_orders": "Intrinsic charges and spin populations come from the DFT code's own form of intrinsic atomic orbitals, and bond orders are Wiberg–Mayer indices in similar orbitals.", "spin_orbit_coupling": "Its shift is that of self-consistent two-component PBE0, in a triple-zeta basis with spin–orbit core potentials on heavy atoms. A light degenerate radical has its first-order lowering instead, and a free F, Cl or Br atom has its hydride's shift plus that lowering (an atom's from the DFT code's built-in PBE atom)."}, "check_against_measurements": "This reaction counts as unchecked, as the check had too few cases like it. On 30 measured transition metals' bond enthalpies (nearly all to F, Cl or methyl, and none of them to Zr or Hf), ωB97M-V is off by a mean of 18 kJ/mol (4.8%), and passes the marks that were set beforehand.", "check_of_the_search": "Of 139 random reactions that were searched again, with 2.5 times the effort and other random starts, 0 of 263 species and 2 of 32 saddles came out over 4 kJ/mol lower. The largest fall in a barrier was 41 kJ/mol (13%). The reaction enthalpies moved by a mean of 0.1 kJ/mol (0.04%). That leaves out 1 whose repeat hadn't ended.", "products_less_reactants": {"enthalpy_at_298_K_kJ_per_mol": {"ωB97M-V": 363.8, "PBE0-D3(BJ)": 361.2, "r²SCAN-D4": 376.3, "ωB97M(2)": 384.3}, "agreement": "The 4 values agree on its sign. They span 23 kJ/mol, or 6% of ωB97M-V's.", "its_parts_kJ_per_mol": {"ωB97M-V electronic energy": 376.2, "spin–orbit shift": -1.6, "PBE0-D3(BJ) zero-point energy": -12.1, "heating to 298 K": 1.3}, "PBE0-D3(BJ)_entropy_at_298_K_J_per_mol_K": 214, "ωB97M-V_Gibbs_energy_at_1_bar_kJ_per_mol": {"298 K": 300, "500 K": 255, "700 K": 210}, "D3(BJ)_dispersion's_part_of_PBE0's_value_kJ_per_mol": 20.9}, "the_broken_bond_in_PBE0-D3(BJ)": {"ligand": "OiPr", "distances_Å": {"W–O": 1.897}, "bond_order": 0.83, "relaxed_force_constant_N_per_m": 348, "ligand's_intrinsic_charge_e": -0.37, "ligand's_Bader_charge_e": -0.55, "electronic_energy_to_part_the_unrelaxed_fragments_kJ_per_mol": 455, "their_relaxation_afterwards_kJ_per_mol": {"the rest": -75, "the ligand": -6}}, "ceilings_on_the_rate": {"method": "A rough ceiling, as no path was searched: the equilibrium constant, times the rate at which the two products would rejoin if every collision of hard spheres 5 Å across did so, and at most kT/h. A barrier to rejoining, a change of spin or the need to line up makes the real rate lower, perhaps by powers of ten. It's the forward rate alone, in the high-pressure limit, so a small molecule at a reactor's pressure can be far slower, and a surface far faster. The rates aren't checked against measurements, and an error of 10 kJ/mol changes one 8-fold at 300 °C. The methods share their entropies, whose error can be tenfold too, and isn't in the spread.", "200 °C": {"log10_of_the_rate_per_s": {"ωB97M-V": -19.1, "PBE0-D3(BJ)": -18.8, "r²SCAN-D4": -20.4, "ωB97M(2)": -21.3}, "spread_across_methods_in_powers_of_ten": 2.6, "in_ωB97M-V": {"set_by": "the products' parting", "ΔH_kJ_per_mol": 362, "log10_of_the_prefactor_of_exp(−ΔH/RT)_per_s": 20.9}}, "300 °C": {"log10_of_the_rate_per_s": {"ωB97M-V": -12.0, "PBE0-D3(BJ)": -11.8, "r²SCAN-D4": -13.2, "ωB97M(2)": -13.9}, "spread_across_methods_in_powers_of_ten": 2.1, "in_ωB97M-V": {"set_by": "the products' parting", "ΔH_kJ_per_mol": 361, "log10_of_the_prefactor_of_exp(−ΔH/RT)_per_s": 20.9}}, "400 °C": {"log10_of_the_rate_per_s": {"ωB97M-V": -7.1, "PBE0-D3(BJ)": -6.9, "r²SCAN-D4": -8.1, "ωB97M(2)": -8.7}, "spread_across_methods_in_powers_of_ten": 1.8, "in_ωB97M-V": {"set_by": "the products' parting", "ΔH_kJ_per_mol": 360, "log10_of_the_prefactor_of_exp(−ΔH/RT)_per_s": 20.8}}}, "species": [{"species": "WO(OiPr)4", "name": "tetraisopropoxooxotungsten", "formula": "C12H28O5W", "spin": "singlet", "starts_relaxed": {"by the learned potential": 48, "by DFT, until clearly higher": 2}, "in_PBE0-D3(BJ)": {"bonds_to_the_centre": [{"ligand": "O", "count": 1, "distances_Å": {"W–O": 1.695}, "bond_order": 1.79, "relaxed_force_constant_N_per_m": 895, "ligand's_intrinsic_charge_e": -0.6}, {"ligand": "OiPr", "count": 2, "distances_Å": {"W–O": 1.883}, "bond_order": 0.89, "relaxed_force_constant_N_per_m": 365, "ligand's_intrinsic_charge_e": -0.31}, {"ligand": "OiPr", "count": 2, "distances_Å": {"W–O": 1.897}, "bond_order": 0.83, "relaxed_force_constant_N_per_m": 348, "ligand's_intrinsic_charge_e": -0.37}], "angles_degrees": {"O–W–O": [83, 84, 85, 89, 103, 105, 106, 111, 143, 152]}, "centre's_charge_e": {"intrinsic": 1.99, "Bader": 3.08}, "dipole_moment_D": 2.52, "highest_filled_level_eV": -7.79, "orbital_gap_eV": 5.91, "zero_point_energy_kJ_per_mol": 1041.2, "entropy_at_298_K_J_per_mol_K": 706, "strongest_harmonic_infrared_bands_[cm⁻¹,km/mol]": [[616, 380], [1009, 382], [1021, 633], [1145, 384], [1194, 264]], "atoms_Å": "W 0.000 0.000 0.000; O -0.348 -1.510 -0.688; C -2.832 0.489 3.117; C -1.787 1.101 2.211; C -0.751 1.902 2.975; O -1.175 0.069 1.470; H -2.361 -0.171 3.849; H -3.546 -0.094 2.536; H -3.375 1.269 3.654; H -2.274 1.757 1.476; H -0.231 1.268 3.697; H -0.009 2.333 2.300; H -1.229 2.720 3.518; C 1.811 -2.542 1.930; C 1.539 -1.111 2.344; C 2.618 -0.547 3.241; O 1.447 -0.288 1.193; H 1.849 -3.192 2.807; H 2.768 -2.608 1.409; H 1.029 -2.909 1.263; H 0.572 -1.065 2.863; H 2.694 -1.129 4.162; H 2.396 0.489 3.503; H 3.584 -0.574 2.734; C -1.760 3.460 -1.622; C -1.077 2.142 -1.915; C -1.736 1.377 -3.043; O -1.093 1.357 -0.740; H -1.266 3.973 -0.796; H -1.729 4.110 -2.499; H -2.806 3.296 -1.352; H -0.025 2.321 -2.167; H -1.220 0.431 -3.217; H -2.778 1.161 -2.799; H -1.709 1.958 -3.967; C 2.611 -0.817 -2.401; C 2.644 0.349 -1.436; C 3.387 1.545 -1.990; O 1.324 0.757 -1.119; H 2.048 -1.653 -1.984; H 3.625 -1.157 -2.620; H 2.137 -0.519 -3.339; H 3.112 0.030 -0.496; H 3.374 2.368 -1.274; H 4.426 1.285 -2.201; H 2.922 1.884 -2.918"}}, {"species": "WO(OiPr)3", "name": "triisopropoxooxotungsten", "formula": "C9H21O4W", "spin": "doublet", "⟨S²⟩_in_ωB97M-V": 0.753, "starts_relaxed": {"by the learned potential": 56, "by DFT, until clearly higher": 2}, "in_PBE0-D3(BJ)": {"bonds_to_the_centre": [{"ligand": "O", "count": 1, "distances_Å": {"W–O": 1.699}, "bond_order": 1.82, "relaxed_force_constant_N_per_m": 873, "ligand's_intrinsic_charge_e": -0.63}, {"ligand": "OiPr", "count": 1, "distances_Å": {"W–O": 1.891}, "bond_order": 0.9, "relaxed_force_constant_N_per_m": 405, "ligand's_intrinsic_charge_e": -0.37}, {"ligand": "OiPr", "count": 1, "distances_Å": {"W–O": 1.905}, "bond_order": 0.87, "relaxed_force_constant_N_per_m": 385, "ligand's_intrinsic_charge_e": -0.38}, {"ligand": "OiPr", "count": 1, "distances_Å": {"W–O": 1.858}, "bond_order": 0.93, "relaxed_force_constant_N_per_m": 431, "ligand's_intrinsic_charge_e": -0.33}], "angles_degrees": {"O–W–O": [87, 111, 114, 115, 117]}, "centre's_charge_e": {"intrinsic": 1.71, "Bader": 2.64}, "centre's_intrinsic_spin_population": 0.9, "dipole_moment_D": 4.2, "highest_filled_level_eV": -4.94, "orbital_gap_eV": 3.61, "zero_point_energy_kJ_per_mol": 781.1, "entropy_at_298_K_J_per_mol_K": 619, "strongest_harmonic_infrared_bands_[cm⁻¹,km/mol]": [[993, 409], [1012, 304], [1145, 164], [1163, 127], [3132, 182]], "atoms_Å": "W 0.000 0.000 0.000; O 1.588 -0.603 -0.030; C -1.322 -3.478 0.267; C -2.066 -2.177 0.482; C -3.158 -2.295 1.522; O -1.151 -1.179 0.928; H -2.004 -4.258 -0.077; H -0.539 -3.351 -0.481; H -0.858 -3.808 1.199; H -2.495 -1.848 -0.470; H -3.666 -1.339 1.658; H -3.898 -3.036 1.216; H -2.737 -2.600 2.482; C -0.987 -1.202 -3.849; C -0.547 -0.102 -2.907; C -1.154 1.240 -3.258; O -0.936 -0.475 -1.589; H -2.074 -1.307 -3.822; H -0.542 -2.154 -3.557; H -0.685 -0.976 -4.873; H 0.548 -0.021 -2.942; H -2.244 1.184 -3.209; H -0.868 1.544 -4.266; H -0.814 2.012 -2.562; C -2.495 2.216 0.565; C -1.106 2.759 0.823; C -0.913 3.222 2.250; O -0.117 1.776 0.534; H -3.245 2.988 0.747; H -2.600 1.878 -0.468; H -2.703 1.374 1.231; H -0.906 3.593 0.140; H 0.105 3.580 2.402; H -1.606 4.031 2.483; H -1.098 2.397 2.941"}}, {"species": "OiPr", "name": "isopropoxyl radical", "formula": "C3H7O", "smiles": "CC(C)[O]", "spin": "doublet", "⟨S²⟩_in_ωB97M-V": 0.754}], "run_times": ["search over shapes, conformers and spins, with the learned potential OrbMol-v2, 3 runs (11 to 46 atoms): 14 to 926 s each on 4 vCPUs (AMD EPYC).", "PBE0-D3(BJ) relaxations and vibrations, in the DFT code (46 atoms): 1,294 s on 32 vCPUs (AMD EPYC).", "single points in four functionals, with PBE0's charges and bond orders, in the DFT code (46 atoms): 296 s on 32 vCPUs (AMD EPYC).", "PBE0-D3(BJ) relaxations and vibrations, in the DFT code (35 atoms): 2,040 s on 16 vCPUs (AMD EPYC).", "single points in four functionals, with PBE0's charges and bond orders, in the DFT code (35 atoms): 395 s on 16 vCPUs (AMD EPYC).", "PBE0-D3(BJ) relaxations and vibrations, in the DFT code (11 atoms): 35 s on 4 vCPUs (AMD EPYC).", "single points in four functionals, with PBE0's charges and bond orders, in the DFT code (11 atoms): 49 s on 4 vCPUs (AMD EPYC).", "PBE0 single points without and with spin–orbit coupling, in the DFT code, 2 runs (35 to 46 atoms): 65 to 164 s each on 16 vCPUs (AMD EPYC).", "PBE0 single points without and with spin–orbit coupling, in the DFT code (11 atoms): 33 s on 4 vCPUs (AMD EPYC).", "PBE0-D3(BJ) single points of the two unrelaxed fragments, in the DFT code (35 atoms): 36 s on 16 vCPUs (AMD EPYC)."]}